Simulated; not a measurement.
{"formula": "NbTe2", "space_group": "P-3m1", "property": "band gap", "method": {"name": "HSE06, without phonons or spin–orbit coupling", "program": "dft", "known_error": "In our tests HSE06 left no gap in two magnets that are measured to have one of about 1 eV or more."}, "notes": ["The calculation keeps the crystal's symmetry, so it could miss a gap that needs orbitals or charges to order, or atoms to pair.", "Spin–orbit coupling, which is left out, can open a gap in a partly filled 4d or 5d shell.", "An atomic sphere holds only a third to three quarters of a 4d or 5d ion's spin.", "The remaining notes are on the crystal's structure and ground state.", "A real form can lie above another if it is made at high pressure or temperature. DFT can also misrank two forms, as r²SCAN puts rutile above anatase, and hcp Co above bcc."], "caution": "The crystal's structure or ground state is in some doubt; see the notes after the results.", "structure": {"cell": {"a": 3.696, "c": 6.896}, "sites": [["Nb", "1a", 0, 0, 0], ["Te", "2d", "1/3", "2/3", 0.263]], "relaxed_in": "r²SCAN+rVV10", "starting_structure": "a calculated one from the Materials Project"}, "values": {"band_gap_eV": 0.0, "sizes_of_the_largest_moments_within_atomic_spheres_μB": {"Nb": 0.28}}, "measured": ["Measured on NbTe2 (C2/m): band gap 0 eV (a metal, no gap).", "Measured on NbTe2 (phase not stated): band gap 0 eV (metallic, no gap)."], "ground_state": {"method": "r²SCAN+rVV10", "program": "dft", "energy_above_hull_meV_per_atom": 33, "band_gap_eV": 0.0, "band_gap_with_spin_orbit_eV": 0.0, "magnetic_order": "antiferromagnetic", "kind_of_order_is_decided_in_this_method": false}, "notes_on_the_results": {"notes": ["The remaining notes are on the crystal's structure and ground state.", "The crystal lies 33 meV per atom above another structure of this formula, a measured one (COD 2310357) in space group C2/m.", "The magnetic order is undecided, since the lowest states are too close to rank with confidence. Only some starts reach its moments, and DFT often gives such a metal moments that the real one lacks, so this one's may not be real."]}, "run_times": {"this_property": ["HSE06 single point with band energies (6 atoms, 144 k-points, bands at 5 k-points, spin-polarised): 5.9 min on 16 vCPUs (AMD EPYC).", "PBEsol+U single point, 4 runs (6 atoms, 36 k-points, spin-polarised): 3 to 6 s each on 4 vCPUs (Intel Xeon), summing to 19 s.", "PBEsol+U search for the lowest filling of the orbitals (6 atoms, 36 k-points, spin-polarised, light settings): 75 s on 4 vCPUs (Intel Xeon).", "HSE06 single point, with its SCF unconverged (6 atoms, 144 k-points, spin-polarised): 20 s on 16 vCPUs (AMD EPYC).", "HSE06 single point (6 atoms, 144 k-points, spin-polarised): 1.7 min on 16 vCPUs (AMD EPYC).", "Together these used 2.2 vCPU-hours."]}}